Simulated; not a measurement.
{"formula": "NbFePt3", "space_group": "C2/c", "property": "magnetic ground state among collinear orders", "method": {"name": "r²SCAN", "program": "dft", "known_error": "On metals of V to Ni other than oxides and halides in our tests, it told rightly whether a magnet has a net moment or is an antiferromagnet in 82 of 96, made strong magnets' net moments 14% too large on average, and gave moments to 13 of 22 that have no magnetic order. Its competing phases and elements may have used any of our builds. Put on one zero, their energies agreed within 0.13 meV per atom in nine of ten, but about one magnetic run in fifty ended in another state."}, "notes": ["The moments are spins alone, and a site's is that within a sphere whose radius is about 0.4 of its atom's shortest bond.", "A label such as Pt1 counts that element's sites, in the structure's order.", "The values with spin–orbit coupling rest on a further run, with no atom moved and the spins started along c. All the others leave it out.", "Moments that are too large can reverse the polarisation's sign, as they do in iron.", "r²SCAN puts the magnetic metals Cr, Fe and Co too low in energy beside many of their compounds, so one that has been made can seem unstable, most of all where that element is among its competing phases.", "In our tests r²SCAN made most magnetic metals' net moments too large, a few by over half. A weak moment can be several times too large, and even a large one may not be real."], "caution": "Some of these results are doubtful; see the notes after them.", "structure": {"cell": {"a": 4.781, "b": 14.087, "c": 4.771, "beta": 109.28}, "sites": [["Nb", "4e", 0, 0.1469, 0.25], ["Fe", "4e", 0, 0.3571, 0.25], ["Pt", "4e", 0, 0.5543, 0.25], ["Pt", "4e", 0, 0.7497, 0.25], ["Pt", "4e", 0, 0.9465, 0.25]], "relaxed_in": "r²SCAN", "starting_structure": "a calculated one from the Alexandria database"}, "values": {"magnetic_order": "ferromagnetic", "kind_of_order_is_decided_in_this_method": true, "net_moment_μB_per_formula_unit": 3.17, "magnetisation_T": 0.49, "site_moments_μB": {"Nb": -0.21, "Fe": 3.18, "Pt1": 0.14, "Pt2": 0.1, "Pt3": 0.13}, "spin_polarisation_at_fermi_level_percent": -24, "with_spin_orbit": {"sizes_of_spin_moments_μB": {"Nb": 0.2, "Fe": 3.17}, "net_spin_moment_μB_per_formula_unit": 3.16}, "without_it_on_the_same_k_points": {"sizes_of_spin_moments_μB": {"Nb": 0.21, "Fe": 3.18}, "net_spin_moment_μB_per_formula_unit": 3.17}, "list_of_orders": [{"order": "parallel spins", "energy_meV_per_magnetic_atom": 0}, {"order": "spins opposed in none of the Fe–Fe pairs at 4.09 Å and all at 4.68 Å", "energy_meV_per_magnetic_atom": 13.0}, {"order": "spins opposed in 1/4 of the Fe–Fe pairs at 4.09 Å and 1/4 at 4.68 Å", "energy_meV_per_magnetic_atom": 16.5}, {"order": "spins opposed in all of the Fe–Fe pairs at 4.09 Å and none at 4.68 Å", "energy_meV_per_magnetic_atom": 17.3}]}, "ground_state": {"method": "r²SCAN", "program": "dft", "energy_above_hull_meV_per_atom": 55}, "notes_on_the_results": {"notes": ["By their coarse meshes of k-points, the list's energies can be several meV off.", "The polarisation is averaged over about 0.1 eV, and is negative since it favours the minority spin.", "This is the lowest state found from 12 collinear starts. The list's distances and energies, per Fe, are from rougher runs with fewer k-points, on the structure relaxed from parallel spins. With the two compared states relaxed and with the full k-points, the best other state lies 10.9 meV per Fe higher. The list leaves out further states, from +44 up."]}}